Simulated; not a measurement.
{"formula": "MgSO4", "space_group": "Cmcm", "property": "pair of antisites", "of": {"defect": "O and S on each other's sites", "ends_as": "another defect, in which an exchanged atom lies far from the site that it was given", "charge": 0}, "method": {"name": "r²SCAN supercell, relaxed in a fixed cell", "program": "dft", "known_error": "It wasn't checked against measurement; in our tests larger cells changed it by up to 0.52 eV, and may change it by more where the two atoms aren't neighbours or leave their sites."}, "notes": ["Two nearby atoms of unlike elements, from among O and S, were exchanged in a supercell of 96 atoms that repeats every 10.4 Å, and all atoms were relaxed in the fixed cell.", "Only the neutral defect was calculated, though in a crystal with a gap a charged one may cost less.", "An element's sites are numbered in the order in which the structure lists them.", "The remaining notes are on the crystal's structure and ground state.", "The gap in r²SCAN is typically 20 to 30% too narrow, by our tests."], "structure": {"cell": {"a": 5.184, "b": 7.899, "c": 6.464}, "sites": [["Mg", "4a", 0, 0, 0], ["S", "4c", 0, 0.351, 0.25], ["O", "8f", 0, 0.2493, 0.0621], ["O", "8g", 0.2346, 0.4622, 0.25]], "relaxed_in": "r²SCAN", "starting_structure": "a measured one from the Crystallography Open Database"}, "values": {"energy_to_exchange_two_nearby_atoms_eV": 11.45}, "ground_state": {"method": "r²SCAN", "program": "dft", "energy_above_hull_meV_per_atom": 0, "magnetic_order": "none"}, "notes_on_the_results": {"notes": ["The cheapest pair that stays exchanged is O1–S (3.75 Å), whose exchange takes 11.45 eV.", "The exchanged S ends 2.0 Å from the site that it was given, so the energy is that of what the swap turns into, and not of a plain pair of antisites. The distances that shorten by 0.4 Å or more, to under 3.6 Å, are 2 O–S from 3.28 to 1.53 Å, 2 Mg–S from 4.88 to 3.36 Å, 1 O–S from 4.04 to 2.67 Å, 1 O–S from 3.75 to 2.68 Å, 2 O–S from 4.14 to 3.26 Å and 1 O–S from 4.04 to 3.35 Å. One S atom moves by 2.0 Å.", "It has a moment of 2.00 μB. The crystal's gap in r²SCAN is 6.59 eV, and the swap leaves 5.0 electrons in it, about 0.7 eV above the valence band (from 0.4 to 1.0 eV in this cell), and 2.0 electrons in it, about 2.1 eV above the valence band, and 1.0 empty states in it, about 3.5 eV above the valence band, and 1.0 empty states in it, about 4.0 eV above the valence band. Further empty levels lie down to about 0.2 eV under the conduction band, and further filled levels lie up to about 0.2 eV above the valence band.", "A learned potential (PET-OMat) gave DFT its first guesses. It also pushed the atoms around this pair to look for other minima, and the lowest that it reached in that way went back in DFT. Also relaxed: O1–S (1.46 Å), 3.51 eV higher. O2–S (1.50 Å) doesn't count, since on relaxing one of the two atoms goes back to its own site. Further pairs were relaxed only with that potential, which puts O1–S (3.38 Å), O2–S (3.37 Å) and O2–S (3.76 Å) higher, though it can misrank them. The relaxation kept any symmetry that the pair has, which may be all that stops its atoms from going back."]}, "run_times": {"this_property": ["The learned potential PET-OMat, relaxations of a supercell with an antisite pair, 2 runs (96 atoms): 3.4 min (4 defect positions) and 3.5 min (2 defect positions) on 16 vCPUs (AMD EPYC).", "r²SCAN relaxation in a fixed cell, 7 runs (96 atoms, 8 k-points): from 23 s (5 steps) to 82 s (18 steps) on 16 vCPUs (AMD EPYC), summing to 5.1 min.", "r²SCAN single point, 12 runs (96 atoms): from 24 s (16 k-points) to 69 s (16 k-points, spin-polarised) on 16 vCPUs (AMD EPYC), summing to 7.9 min.", "r²SCAN single point, 2 runs (12 atoms): 5 s (64 k-points) and 6 s (128 k-points) on 4 vCPUs (AMD EPYC).", "Together these used 5.3 vCPU-hours.", "Its runs, timed or not, include those on the perfect crystal."]}}